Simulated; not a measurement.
{"formula": "NbNi12Zn3", "space_group": "P4/mmm", "property": "orbital make-up of the electronic states", "method": {"name": "r²SCAN, with Löwdin's projections of the states", "program": "our DFT code", "known_error": "In our tests on 61 crystals, our DFT code and VASP agreed within 0.05 eV on a centre and 1 point on a share nine times in ten, but another choice of orbitals often changes a share by 10 to 60% of itself, and typically moves a centre by 0.1 eV, or by 0.3 for an early metal's d and 0.7 for a metal's p."}, "notes": ["Our DFT code projects the states on free atoms' orbitals, made orthogonal by Löwdin's method, and our own script averages over energy, so counts and shares are approximate.", "A shell's centre is the mean energy of the middle 80% of its filled states, over all its element's atoms, and its marks are the means around their 10% and 90% points. Its count includes its share of the bonds, so a formally empty shell has one too.", "In our tests against measurement (in arXiv:1505.05245 and arXiv:2007.11150), r²SCAN put the d states of Zn and Cd 1.6 to 3.2 eV too high.", "Energies are from the Fermi level, and states are counted down to −12 eV, or −17 for Nb 4d and Zn 3d. A shell may have gaps between its marks, so its centre is a mean and needn't be a level. Weight in a distant band can pull a mark far out, and the centre too.", "Densities of states are of both spins, and are converged to about 5%, except beside narrow peaks and in dips. Those at the Fermi level are averaged over about 0.1 eV, so beside a steep edge they take in its tail.", "The rest of the states lies in shells that aren't named, such as most elements' outer s, or in no orbital, as between the atoms. Most metals' empty p shells aren't projected on, so their neighbours' counts and shares take in part of that weight.", "The remaining notes are on the crystal's structure and ground state.", "r²SCAN can give a metal moments that are too large, or that the real one lacks, and can choose the wrong order."], "caution": "The crystal's structure or ground state is in some doubt; see the notes after the results.", "structure": {"cell": {"a": 3.576, "c": 14.098}, "sites": [["Nb", "1a", 0, 0, 0], ["Ni", "1c", 0.5, 0.5, 0], ["Ni", "1d", 0.5, 0.5, 0.5], ["Ni", "2h", 0.5, 0.5, 0.2532], ["Ni", "4i", 0, 0.5, 0.1292], ["Ni", "4i", 0, 0.5, 0.3766], ["Zn", "1b", 0, 0, 0.5], ["Zn", "2g", 0, 0, 0.2546]], "relaxed_in": "r²SCAN", "starting_structure": "a calculated one from the Alexandria database"}, "values": {"filled_shells": {"Nb 4d": {"electrons_per_atom": 4.4, "centre_eV": -3.49, "lower_mark_eV": -5.2, "upper_mark_eV": -1.1}, "Ni 3d": {"electrons_per_atom": 8.9, "centre_eV": -1.96, "lower_mark_eV": -3.7, "upper_mark_eV": -0.6}, "Zn 3d": {"electrons_per_atom": 10.0, "centre_eV": -7.23, "lower_mark_eV": -7.5, "upper_mark_eV": -6.5}}, "states_at_the_fermi_level_per_eV_per_atom": 0.56, "mean_states_per_eV_per_atom_in_ranges_from_the_fermi_level": {"−1.5 to 0 eV": 1.88, "−0.3 to 0 eV": 0.66, "0 to 0.3 eV": 0.59, "0 to 1.5 eV": 0.53}, "shares_at_the_fermi_level_percent": {"Ni 3d": 79, "Nb 4d": 3, "Zn 3d": 1, "the rest": 17}, "states_at_the_fermi_level_per_eV_per_atom_of_its_element": {"Nb 4d": 0.3, "Ni 3d": 0.59, "Zn 3d": 0.019}}, "ground_state": {"method": "r²SCAN", "program": "our DFT code", "energy_above_hull_meV_per_atom": 14, "magnetic_order": "ferromagnetic", "kind_of_order_is_decided_in_this_method": false}, "notes_on_the_results": {"notes": ["Within 1.5 eV of the Fermi level the density of states, per eV and atom and averaged over about 0.1 eV, is highest (2.68) at −1.30 eV. Within 1.5 eV of the Fermi level it is lowest (0.34) at +0.70 eV.", "The remaining notes are on the crystal's structure and ground state.", "The magnetic order is undecided, since the lowest states are too close to rank with confidence."]}, "run_times": {"this_property": ["Our DFT code, r²SCAN single point with density of states (16 atoms, 300 k-points, 1,620-point k-mesh for the density of states, spin-polarised): 91 s on 16 vCPUs (Intel Xeon)."]}}